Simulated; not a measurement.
{"step": "HBr* + O* → OH* + Br*", "face": "tetragonal MoSi₂(110)", "about": "Part of a network of reactions for the thermal atomic layer deposition of MoSi2 on itself. The slab was cut from the crystal at rev-vdW-DF2's lattice (a = 3.215, c = 7.867 Å), and is 6.8 Å thick, with its lowest 50% of atoms held and Mo and Si outermost. In rev-vdW-DF2 its surface energy is 8% above that of the lowest face that was tried, (112), at chemical potentials midway between those of the film's equilibria with its two neighbouring solids. In rev-vdW-DF2's tests of this slab with Cl, CO and an adatom, a finer k-mesh than the energies' moved an energy of adsorption by up to 0.005 eV (0.2%), a wider cell (where the site was the same) by 0.007 eV (0.3%), and more held layers by 0.04 eV (2.1%), where the percentages are of those energies' mean size. The film is taken to be this form of the crystal, though it may grow in another, or be amorphous.", "method": "Plane-wave PAW DFT in our DFT code. rev-vdW-DF2 made the structures and vibrations, from starts that learned potentials proposed, and r²SCAN+rVV10, optB88-vdW and RPBE are single points on those structures. optB88-vdW is close kin to rev-vdW-DF2, so their agreement shows little, and RPBE has no dispersion, so it binds large fragments too weakly. A star marks what is adsorbed. Each fragment is alone in its cell on a clean face, where a film that grows is crowded and rough. Energies are electronic, with no zero-point energy unless they say so. The slab is Mo28Si56, with its lowest 42 atoms held, in a cell of 1.25 nm² by 22.5 Å, with a dipole correction. Its k-mesh is 2×2 shifted for structures and 3×3 for energies, which are extrapolated from a Gaussian smearing of 0.2 eV. Each energy had a search for lower electronic states. rev-vdW-DF2's also tested for a magnet, and the other methods have spin only where it found one. Wavenumbers are with the slab held still, so by the reduced mass the stretch of a bond to one of its atoms is too low, by up to about half where that atom is much the lighter. Reactants and products are each at their lowest found, and apart, from runs that aren't among those timed here. Atoms count as bonded within 1.22 times the sum of their covalent radii plus 0.1 Å, and hollows of different stacking aren't told apart.", "search": "The learned potential PET-MAD began 18 scans and 40 guesses with the bonds half made, and refined the lowest, which it also tried at 24 other places. Another learned potential climbed from 32 copies of the lowest tops. DFT tried 3 of the lowest paths, and a lower one may exist. Moves between sites and conformers are taken to be faster than the step. One calculator jumped between all these structures, which is the likely cause of any warning on its trajectory's energy.", "known_errors": ["Against 15 barriers of small molecules on Ru, Rh, Ir and NiAl, derived from measurements (three are those of functionals that match molecular beams, one of them RPBE), the mean absolute error was 0.41 eV (46% of the mean size) in rev-vdW-DF2, 0.50 (55%) in r²SCAN+rVV10, 0.35 (39%) in optB88-vdW and 0.16 (18%) in RPBE. On average rev-vdW-DF2 put the 7 from the gas 0.56 eV (77%) too low, the 5 splittings on the surface 0.29 eV (31%) too low and the 3 recombinations 0.28 eV (22%) too high. In rev-vdW-DF2, 29 differences between them of over 0.2 eV (0.87 on average) were 58% off, and 86% had the right sign. So rev-vdW-DF2 missed our pass mark (0.2 eV and 25%, with differences under 50% off and 85% right in sign). RPBE met it. Trends between faces are barely tested. No measured case had a halogen, a precursor or a large ligand, or was on Mo or a silicide.", "A random 162 steps were searched again on PET-MAD alone, about three times as hard and from another seed. In rev-vdW-DF2 its top was over 0.1 eV lower (about 14% of a typical barrier) in 24, and that much higher in 11. Only 10 of the lower ones were converged saddles that lead to the products, and those were at most 0.5 eV lower.", "As a test of the program alone, VASP made r²SCAN+rVV10 single points on the same structures for 1099 steps of smaller fragments without spin. Its barriers differed from our DFT code's by a mean 0.004 eV (0.6% of their mean size), and by at most 0.03."], "outcome": "The top is a saddle that was converged on DFT's forces, with a negative curvature along its mode. DFT relaxations from its two sides gave the structures before and after it. Those could stop at 0.05 eV/Å, so either may be a shelf and no true minimum.", "top_above_the_reactants_eV": {"r²SCAN+rVV10": 0.27, "RPBE": 0.24}, "reaction_energy_eV": {"rev-vdW-DF2": -0.86, "r²SCAN+rVV10": -0.91, "optB88-vdW": -0.89, "RPBE": -0.91, "range": "0.05 eV, 6% of their mean size (0.05 eV without RPBE)", "signs": "agree"}, "rates": {"about": "By transition-state theory, at kT/h over the highest in free energy of the top and the two sides, with no tunnelling, diffusion or count of equivalent paths. Where two fragments meet, a constant is per site, and is to be multiplied by both coverages. The adsorbate's atoms vibrate harmonically on a rigid slab, with imaginary modes and those under 50 cm⁻¹ raised to that, which understates the entropy of what is loosely bound.", "°C": [200, 300, 400], "forward": {"rev-vdW-DF2_zero_point_change_to_the_top_eV": -0.01, "rev-vdW-DF2_prefactor_over_the_top_at_300_°C_per_s": "2.4e+12", "log10_rate_constant_per_s": {"rev-vdW-DF2": [10.2, 10.5, 10.8], "r²SCAN+rVV10": [9.6, 10.1, 10.4], "optB88-vdW": [10.2, 10.5, 10.8], "RPBE": [9.9, 10.3, 10.6], "range": [0.6, 0.4, 0.4], "range_without_RPBE": [0.6, 0.4, 0.4]}}, "backward": {"rev-vdW-DF2_zero_point_change_to_the_top_eV": -0.14, "rev-vdW-DF2_prefactor_over_the_top_at_300_°C_per_s": "8.3e+12", "log10_rate_constant_per_s": {"rev-vdW-DF2": [2.8, 4.6, 5.9], "r²SCAN+rVV10": [1.8, 3.8, 5.1], "optB88-vdW": [2.6, 4.4, 5.7], "RPBE": [2.1, 4.0, 5.4], "range": [1.0, 0.8, 0.8], "range_without_RPBE": [1.0, 0.8, 0.8]}}}, "in_rev-vdW-DF2": {"apart": {"HBr*": "Br to 1 Mo", "O*": "O to 1 Mo and 2 Si", "Br*": "Br to 1 Mo", "OH*": "O to 1 Mo and 1 Si"}, "along_the_path": {"before": {"eV_against_the_top_on_the_structures_mesh": -0.18, "parting_Br1–H2_Å": 1.46, "forming_H2–O3_Å": 4.33, "bonded": "Br to 1 Mo; O to 1 Mo and 2 Si"}, "top": {"eV_against_the_top_on_the_structures_mesh": 0.0, "parting_Br1–H2_Å": 1.51, "forming_H2–O3_Å": 1.79, "bonded": "Br to 1 Mo; O to 1 Mo and 2 Si"}, "after": {"eV_against_the_top_on_the_structures_mesh": -1.06, "parting_Br1–H2_Å": 2.49, "forming_H2–O3_Å": 0.99, "bonded": "Br to 1 Mo; O to 1 Mo and 1 Si"}}, "at_the_top": {"bonds_to_the_slab_Å": {"Br1–Mo(s)": [2.91], "O3–Si(s)": [1.76, 2.14], "O3–Mo(s)": [2.21]}, "own_bonds_Å": {"Br1–H2": 1.51}, "bader_charge_e": -1.39, "bader_charges_e": {"Br1": -0.23, "H2": 0.25, "O3": -1.41}, "work_function_eV": {"clean": 4.45, "with_it": 4.41}, "d_band_centre_of_the_bonded_atoms_when_clean_eV": -0.11, "largest_move_of_a_slab_atom_Å": 0.14, "wavenumbers_cm-1": "188i 45 49 96 260 508 548 701 1753", "structure_Å": "Br1 0.00 0.00 2.75; H2 1.46 0.00 2.39; O3 2.83 -0.14 1.24; Mo(s) -0.77 0.00 -0.05; Si(s) 4.31 -1.07 0.00; Si(s) 1.72 -0.62 -0.04; Mo(s) 3.46 1.53 -0.07"}}, "run_times": ["a search for a fragment's poses with the learned potential PET-MAD (86 atoms): 183 s on 16 vCPUs (Intel Xeon).", "a search for a step's saddles with the learned potential PET-MAD (87 atoms): 817 s on 16 vCPUs (Intel Xeon).", "rev-vdW-DF2 search for a saddle and its ends in our DFT code, with the learned potential PET-MAD choosing the steps, 2 runs (87 atoms): 242 to 735 s each on 16 vCPUs (AMD EPYC, Intel Xeon).", "rev-vdW-DF2 relaxation of a slab in our DFT code (84 atoms): 23 s on 16 vCPUs (AMD EPYC).", "rev-vdW-DF2 single point on a slab in our DFT code, with a search for lower electronic states, 3 runs (84 to 87 atoms): 35 to 336 s each on 16 vCPUs (AMD EPYC, Intel Xeon).", "r²SCAN+rVV10 single point on a slab in our DFT code, with a search for lower electronic states, 2 runs (84 to 87 atoms): 212 to 251 s each on 16 vCPUs (Intel Xeon).", "optB88-vdW single point on a slab in our DFT code, with a search for lower electronic states, 2 runs (84 to 87 atoms): 63 to 94 s each on 16 vCPUs (Intel Xeon).", "RPBE single point on a slab in our DFT code, with a search for lower electronic states, 2 runs (84 to 87 atoms): 43 to 101 s each on 16 vCPUs (Intel Xeon).", "searches for saddles and their ends with a learned potential, and not DFT (87 atoms): 22 s on one shared H100.", "rev-vdW-DF2 force constants of an adsorbate by finite differences in our DFT code (87 atoms): 157 s on 16 vCPUs (AMD EPYC)."]}